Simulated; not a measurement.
{"formula": "AgAu4Sn", "space_group": "C2/m", "property": "Mössbauer parameters", "of": {"nucleus": "119Sn"}, "method": {"name": "r²SCAN", "program": "dft", "known_error": "In our tests its isomer shifts missed 27 measured ones by 0.12 mm/s on average, and its splittings were typically a quarter off, and too large for tin(II)."}, "notes": ["The parameters are for atoms at rest. Velocities are for the γ ray of 23.87 keV. The splitting has the sign of eQVzz, for the excited level's tabulated quadrupole moment Q of −132 mb (Stone, IAEA, INDC(NDS)-0833, 2021).", "The isomer shift is against CaSnO₃ or SnO₂, from the density at the nucleus by a straight line that is fitted to the measured shifts of 27 sites. How well it ranks similar crystals hasn't been tested.", "Spin–orbit coupling is left out, which can move the gradients at and beside Au and Sn. In our tests it moved some heavy elements' by next to nothing, and Bi's in Bi₂Se₃ by over half."], "structure": {"cell": {"a": 9.446, "b": 4.046, "c": 6.123, "beta": 108.97}, "sites": [["Ag", "2a", 0, 0, 0], ["Au", "4i", 0.3353, 0, 0.1601], ["Au", "4i", 0.332, 0, 0.6753], ["Sn", "2c", 0, 0, 0.5]], "relaxed_in": "r²SCAN", "starting_structure": "a calculated one from the Alexandria database"}, "values": {"sites": {"Sn": {"isomer_shift_mm_per_s": 2.23, "quadrupole_splitting_mm_per_s": 0.22, "Vzz_1e21_V_per_m2": -2.7, "asymmetry": 0.13, "Vzz_axis": "at 45° to its shortest bond (to Au)"}}}, "ground_state": {"method": "r²SCAN", "program": "dft", "energy_above_hull_meV_per_atom": 61, "magnetic_order": "none"}, "notes_on_the_results": {"notes": ["At Sn, a coarser mesh of k-points changes the quadrupole splitting by 0.02 mm/s.", "By Löwdin's projections, Sn's valence shell holds 1.70 s and 2.94 p electrons, of which the p orbital along the axis of Vzz holds 1.01 electrons, and the two across it 0.96 each on average. These counts move charge from anions to cations, so they compare only between sites with like neighbours, and to about 0.03 electron. In our tests an imbalance of under 0.2 electron followed the gradient poorly. In a few test crystals an s electron was worth about +3.6 mm/s of shift, and a p electron −0.4.", "The remaining notes are on the crystal's structure and ground state.", "Another structure of this formula, one from Alexandria in space group C2/m too but with its atoms arranged differently, lies 7 meV per atom below the crystal."]}, "run_times": {"this_property": ["r²SCAN single point with electric field gradients, 2 runs (6 atoms): 27 s (1,760 k-points) and 46 s (3,840 k-points) on 16 vCPUs (Intel Xeon).", "r²SCAN single point (6 atoms, 864 k-points): 22 s on 4 vCPUs (AMD EPYC).", "Together these used 21 vCPU-minutes."]}}